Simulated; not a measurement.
{"formula": "La3O3Cl", "space_group": "R-3", "property": "band gap", "method": {"name": "HSE06, without phonons or spin–orbit coupling", "program": "dft", "known_error": "We have no test on such magnets, and in our tests on 44 magnetic insulators of 3d metals HSE06 missed the measured gap by 0.7 eV on average."}, "notes": ["Whether the gap is direct is judged in the zone of the magnetic cell, which is twice as large as the crystal's primitive cell and folds its bands.", "The remaining notes are on the crystal's structure and ground state.", "r²SCAN can choose the wrong magnetic order, or give one to a crystal that really has none."], "structure": {"cell": {"a": 7.064, "c": 21.137}, "sites": [["La", "18f", 0.0059, 0.322, 0.401], ["O", "18f", 0.0081, 0.3211, 0.9538], ["Cl", "6c", 0, 0, 0.167]], "relaxed_in": "r²SCAN", "starting_structure": "a calculated one from the Alexandria database"}, "values": {"band_gap_eV": 0.96, "gap_type": "indirect", "least_direct_gap_eV": 1.17}, "ground_state": {"method": "r²SCAN", "program": "dft", "energy_above_hull_meV_per_atom": 37, "band_gap_eV": 0.55, "magnetic_order": "antiferromagnetic"}, "run_times": {"this_property": ["HSE06 single point with band energies (28 atoms, 18 k-points, bands at 9 k-points, spin-polarised): 3.5 min on 32 vCPUs (Intel Xeon)."]}}